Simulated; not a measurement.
{"material": "amorphous Ni₅₁Ta₄₉", "family": "amorphous metals", "design": {"base": "Ni", "second": "Ta", "second_percent": 49, "third": null, "third_percent": 0, "fourth": null, "fourth_percent": 0}, "nominal_atomic_percent": {"Ni": 51.0, "Ta": 49.0}, "method": "One cell of this glass, which learned potentials quenched from the melt and DFT then relaxed. One cell's values scatter about the glass's. So fast a quench leaves more disorder than a real glass has, and the composition may really crystallise or unmix. VASP then calculated the cells in r²SCAN at one k-point, without spin. A cell counts as relaxed if no force is over 0.15 eV/Å. For the moduli, our DFT code relaxed the atoms of this cell further, to a tolerance of 0.01 eV/Å, in r²SCAN at one k-point, at VASP's volume and with spin treated as in VASP. No atom moved by more than 0.04 Å. Our DFT code then relaxed the atoms again under each of six strains, at ±1%. A cell gives no moduli if an atom then moves by over 0.15 Å. One k-point is coarse for a metal, so a finer mesh could move the moduli either way. The moduli are Voigt's averages, an upper bound. Neighbours are counted within the mean of their solid-angle shells, and their means are over the atoms. The mean bond length averages each kind of bond's median. The formation energy is from the elements' crystals and molecules, whose runs had their own cutoff and k-meshes, with no correction.", "check_against_measurements": {"summary": "Against measurements on amorphous metals, this method's mean error, and its root-mean-square error in a change, were: density 3% high and 9% (31 cases); Young's modulus 9% low and 17% (58 cases, and 2 with no value). Over amorphous materials of all sorts, they were 1% high and 2% for 50 bond lengths, and 1% high and 13% for 53 coordination numbers. No formation energy or thermal conductivity was compared. Magnetisations were compared almost only for alloys rich in Fe, Co and Ni. The spins start parallel, so a dilute alloy can keep a moment here and really be no ferromagnet, as Co₄₅Y₅₅ did, with 0.12 T. Moduli for which DFT relaxed the atoms under strain, as here, weren't compared with measurements. In those that were, a learned potential proposed how the atoms shift, which relaxes them less fully, and so gives stiffer values. So this record's method is probably further below measured moduli, on average, than that comparison shows.", "properties": {"density": {"bar": "missed, with an error in a change of 9%, against a bar of 5.5% and 80% for predicting no change", "least_change_taken_as_resolved": "10%"}, "Young's modulus": {"bar": "unchecked", "least_change_taken_as_resolved": "22%"}}}, "atoms_in_the_cell": {"Ni": 50, "Ta": 48}, "density_g_per_cm3": 13.776, "youngs_modulus_gpa": 124.475, "mean_coordination": 12.449, "mean_bond_length_angstrom": 2.743, "formation_energy_ev_per_atom": -0.089, "bulk_modulus_gpa": 215.371, "shear_modulus_gpa": 44.339, "failures": [], "structure_from_the_learned_potential": {"cubic_cell_side_angstrom": 11.21, "positions_angstrom": {"Ni": [[3.372, 9.011, 10.946], [0.535, 1.399, 9.853], [7.293, 4.661, 2.66], [4.346, 1.014, 7.228], [3.288, 8.088, 2.513], [5.983, 5.828, 10.932], [8.623, 11.128, 9.012], [5.105, 7.701, 7.271], [6.739, 10.789, 1.658], [7.535, 3.612, 4.661], [3.859, 5.545, 7.466], [10.624, 5.814, 0.163], [1.87, 5.005, 11.183], [11.142, 3.665, 10.472], [5.478, 10.851, 10.602], [0.082, 9.302, 6.631], [2.34, 3.339, 3.938], [8.701, 1.521, 7.32], [8.265, 8.706, 2.105], [5.345, 3.31, 7.867], [11.104, 7.206, 9.416], [10.293, 10.659, 4.862], [2.505, 5.833, 3.368], [4.119, 1.772, 9.502], [2.384, 2.535, 0.167], [1.821, 7.374, 10.594], [5.699, 4.047, 1.103], [9.8, 2.178, 0.948], [6.792, 8.463, 5.613], [3.336, 10.075, 3.95], [4.996, 5.762, 3.047], [6.559, 3.286, 10.026], [4.101, 7.109, 9.47], [1.006, 10.801, 3.599], [10.761, 8.712, 2.835], [9.462, 3.71, 2.949], [3.874, 4.769, 5.043], [7.548, 1.265, 11.19], [10.345, 10.946, 10.689], [2.784, 0.211, 10.866], [6.856, 6.755, 1.614], [0.696, 0.906, 0.947], [2.185, 0.831, 8.287], [1.934, 3.069, 9.143], [3.29, 4.042, 1.745], [0.03, 3.738, 4.575], [3.602, 1.337, 5.005], [4.192, 10.401, 1.498], [0.028, 6.24, 3.958], [11.156, 1.787, 3.083]], "Ta": [[11.045, 3.358, 7.34], [8.306, 4.284, 0.362], [6.011, 5.048, 5.999], [8.071, 6.962, 7.123], [5.623, 8.824, 2.997], [9.843, 11.028, 2.121], [3.86, 6.37, 0.856], [9.368, 6.371, 2.271], [6.7, 9.013, 8.647], [8.28, 7.17, 10.553], [10.956, 6.86, 6.904], [7.583, 1.986, 2.538], [4.988, 3.212, 3.436], [9.599, 5.219, 8.951], [2.475, 7.849, 7.428], [8.065, 9.956, 11.049], [10.559, 8.562, 0.298], [7.713, 10.594, 4.032], [1.089, 6.867, 1.715], [8.249, 10.39, 6.633], [1.224, 9.811, 9.477], [9.401, 1.83, 4.999], [9.343, 5.119, 5.365], [5.023, 1.742, 0.713], [4.138, 7.344, 5.007], [3.06, 3.124, 6.931], [3.988, 10.09, 8.725], [5.254, 10.24, 5.987], [2.603, 1.334, 2.479], [5.218, 0.474, 3.387], [10.914, 0.412, 7.59], [9.317, 2.238, 9.651], [1.547, 5.402, 8.717], [6.413, 0.94, 8.617], [9.698, 8.949, 8.649], [7.164, 6.692, 4.081], [1.089, 1.592, 5.345], [7.853, 3.667, 7.497], [1.408, 8.255, 4.557], [0.561, 3.857, 1.832], [1.642, 5.362, 5.781], [6.478, 1.616, 5.637], [1.693, 9.806, 1.466], [6.209, 5.769, 8.695], [2.294, 10.472, 6.326], [4.067, 4.187, 10.073], [5.734, 8.44, 0.083], [9.46, 8.178, 4.865]]}}, "structure_relaxed_by_dft": {"cubic_cell_side_angstrom": 11.189, "positions_angstrom": {"Ni": [[3.117, 8.828, 11.133], [0.553, 1.366, 9.771], [7.198, 4.672, 2.648], [4.32, 0.98, 7.214], [3.229, 8.167, 2.417], [5.938, 5.909, 10.972], [8.709, 11.044, 8.974], [5.369, 7.452, 7.102], [6.683, 10.824, 1.639], [7.554, 3.741, 4.687], [3.913, 5.504, 7.615], [10.379, 5.524, 0.352], [1.759, 5.006, 11.088], [11.136, 3.551, 10.452], [5.562, 10.976, 10.571], [0.161, 9.342, 6.484], [2.399, 3.351, 4.009], [8.758, 1.46, 7.316], [8.164, 8.757, 2.058], [5.322, 3.223, 7.852], [11.17, 7.027, 9.816], [10.114, 10.672, 4.767], [2.397, 5.89, 3.218], [4.161, 1.727, 9.5], [2.388, 2.512, 0.144], [2.334, 7.034, 9.84], [5.636, 4.061, 1.075], [9.722, 2.373, 1.018], [6.938, 8.525, 5.556], [3.295, 10.115, 3.87], [4.931, 5.843, 2.983], [6.479, 3.141, 9.974], [4.59, 7.381, 9.417], [0.951, 10.708, 3.844], [10.647, 8.823, 2.886], [9.46, 3.845, 2.979], [3.845, 4.987, 4.964], [7.521, 1.348, 0.125], [10.506, 10.795, 10.591], [2.699, 0.161, 10.809], [6.761, 6.812, 1.692], [0.594, 1.075, 0.885], [2.211, 0.721, 8.263], [1.986, 2.951, 9.076], [3.264, 4.045, 1.713], [0.062, 3.688, 4.572], [3.599, 1.365, 5.018], [4.129, 10.445, 1.448], [11.181, 6.184, 3.8], [11.151, 1.769, 3.078]], "Ta": [[11.001, 3.233, 7.362], [8.104, 4.283, 0.347], [5.873, 4.84, 6.071], [8.085, 6.929, 7.146], [5.58, 8.811, 3.021], [9.731, 11.158, 2.076], [3.79, 6.382, 0.782], [9.219, 6.415, 2.318], [6.687, 8.971, 8.657], [8.182, 7.163, 10.531], [11.047, 6.964, 7.002], [7.504, 2.059, 2.612], [4.92, 3.275, 3.47], [9.606, 5.228, 8.931], [2.76, 7.766, 7.32], [8.08, 10.02, 10.995], [10.368, 8.57, 0.455], [7.658, 10.654, 4.012], [1.084, 6.997, 1.366], [8.314, 10.329, 6.643], [1.291, 9.428, 9.451], [9.391, 1.902, 4.976], [9.447, 5.123, 5.483], [4.881, 1.801, 0.767], [4.115, 7.495, 4.92], [3.029, 3.184, 6.841], [3.992, 10.096, 8.804], [5.308, 10.204, 5.988], [2.492, 1.341, 2.529], [5.171, 0.507, 3.379], [10.964, 0.254, 7.697], [9.267, 2.159, 9.701], [1.412, 5.217, 8.575], [6.441, 0.882, 8.509], [9.729, 8.756, 8.71], [7.07, 6.589, 4.217], [1.096, 1.517, 5.387], [7.911, 3.616, 7.504], [1.398, 8.194, 4.377], [0.675, 3.927, 1.933], [1.604, 5.43, 5.688], [6.47, 1.671, 5.603], [1.54, 9.973, 1.544], [6.343, 5.604, 8.765], [2.436, 10.356, 6.258], [3.994, 4.202, 10.01], [5.654, 8.634, 0.214], [9.456, 8.109, 4.898]]}}, "run_times": ["tight r²SCAN relaxation in our DFT code, 6 runs (98 to 102 atoms): 51 to 148 s each on 16 vCPUs (AMD EPYC).", "r²SCAN relaxations in our DFT code at a strain of each sign, 31 runs (98 to 102 atoms): 93 to 275 s each on 16 vCPUs (AMD EPYC, Intel Xeon)."]}